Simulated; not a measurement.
{"formula": "C22H16N2O12", "space_group": "P-1", "property": "effective masses", "method": {"name": "r²SCAN+rVV10 without spin–orbit coupling or phonons, as the bare bands' conductivity masses, averaged over each edge's carriers at 300 K", "program": "The DFT code and BoltzTraP2 26.3.1"}, "notes": ["A carrier's mass is the harmonic mean over directions.", "The distance to the next band is the least at one k-point, among the states within 0.1 eV of the edge.", "A density-of-states mass gives the effective density of states at 300 K, and can lie under the conductivity mass where a band isn't parabolic.", "Values are capped at 50 mₑ. A heavier mass is only rough, and the interpolation's noise can make it far too light.", "Coordinates of k are in the reciprocal axes of the conventional cell.", "The remaining notes are on the crystal's structure and ground state.", "In a crystal of molecules, the gap in r²SCAN+rVV10 was typically 35 to 45% narrower than by G₀W₀ in our tests."], "caution": "Some of these results are doubtful; see the notes after them.", "structure": {"cell": {"a": 7.086, "b": 7.373, "c": 9.874, "alpha": 71.28, "beta": 85.63, "gamma": 76.25}, "sites": [["C", "2i", 0.0211, 0.0613, 0.1197], ["C", "2i", 0.0713, 0.0951, 0.2552], ["C", "2i", 0.0954, 0.8082, 0.9975], ["C", "2i", 0.11, 0.8749, 0.1122], ["C", "2i", 0.2136, 0.6026, 0.0125], ["C", "2i", 0.2335, 0.4024, 0.4872], ["C", "2i", 0.2798, 0.1999, 0.5499], ["C", "2i", 0.2801, 0.5198, 0.5578], ["C", "2i", 0.3739, 0.1186, 0.6821], ["C", "2i", 0.4156, 0.2416, 0.7502], ["C", "2i", 0.4332, 0.9008, 0.7426], ["H", "2i", 0.0583, 0.628, 0.8248], ["H", "2i", 0.1645, 0.467, 0.3834], ["H", "2i", 0.1976, 0.7753, 0.2024], ["H", "2i", 0.2444, 0.1036, 0.4972], ["H", "2i", 0.2498, 0.6788, 0.5173], ["H", "2i", 0.4006, 0.5299, 0.7338], ["H", "2i", 0.4139, 0.3192, 0.119], ["H", "2i", 0.4841, 0.1918, 0.854], ["O", "2i", 0.0321, 0.2735, 0.2625], ["O", "2i", 0.1552, 0.9557, 0.3529], ["O", "2i", 0.1885, 0.5139, 0.9275], ["O", "2i", 0.3357, 0.5254, 0.1125], ["O", "2i", 0.3885, 0.7977, 0.6803], ["O", "2i", 0.4657, 0.1664, 0.1394], ["N", "2i", 0.3687, 0.4358, 0.6857]], "relaxed_in": "r²SCAN+rVV10", "starting_structure": "a measured one from the Crystallography Open Database"}, "values": {"electron_mass_mₑ": 3.0, "electron_masses_by_direction_mₑ": {"at 13° from [1−11]": 1.8, "at 12° from b": 3.3, "at 27° from [11−1]": 7.7}, "electron_density_of_states_mass_mₑ": 3.5, "effective_density_of_conduction_states_at_300_K_per_cm3": 1.6e+20, "conduction_bottom_at": "zone-boundary point k = (0.5, 0.5, 0.5)", "distance_to_the_next_conduction_band_eV": 0.15, "hole_mass_mₑ": 22, "hole_masses_by_direction_mₑ": {"at 7° from c": 11, "at 16° from the normal to the ac plane": 32, "at 16° from a": "over 50"}, "hole_density_of_states_mass_mₑ": 11, "effective_density_of_valence_states_at_300_K_per_cm3": 9.3e+20, "valence_top_at": "Γ", "distance_to_the_next_valence_band_eV": 0.07}, "ground_state": {"method": "r²SCAN+rVV10", "program": "dft", "energy_above_hull_meV_per_atom": 184, "magnetic_order": "none"}, "notes_on_the_results": {"notes": ["Holes, whose edge lies at Γ: 10.8 mₑ at 7° from c, 32.0 at 16° from the normal to the ac plane and 100 at 16° from a, with a harmonic mean of 22.5. Their density-of-states mass, with all bands and valleys, is 11.1 mₑ. At the edge's own wavevector, the next band lies 0.22 eV lower. Among the states within 0.1 eV of the edge, that vertical distance falls to about 0.07 eV.", "HSE06 puts the valence top at zone-boundary point k = (0, 0.5, 0), so the holes' masses may differ from these."], "on_the_method": {"known_error": "We have no test on crystals of molecules or on bands as narrow as its holes', whose masses depend strongly on the functional, and whose real carriers often hop as small polarons."}}, "run_times": {"this_property": ["r²SCAN+rVV10 single point with band energies, 5 runs (52 atoms, 24 k-points): from 16 s (bands at 62 k-points) to 40 s (bands at 320 k-points) on 16 vCPUs, summing to 2.4 min.", "BoltzTraP2, band interpolation and Boltzmann transport (52 atoms, 7 bands, 460 irreducible k-points): 6 s on 4 vCPUs (AMD EPYC).", "Together these used 38 vCPU-minutes."]}}